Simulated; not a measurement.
{"formula": "HfF4", "space_group": "P4_2/m", "property": "effective masses", "method": {"name": "r²SCAN without spin–orbit coupling or phonons, as the bare bands' conductivity masses, averaged over each edge's carriers at 300 K", "program": "The DFT code and BoltzTraP2 26.3.1", "known_error": "We have no test on bands as narrow as its holes', whose masses depend strongly on the functional, and whose real carriers often hop as small polarons, while in our tests the electrons' masses of 12 semiconductors were 8% off HSE06's."}, "notes": ["A carrier's mass is the harmonic mean over directions.", "The distance to the next band is the least at one k-point, among the states within 0.1 eV of the edge.", "Values are capped at 50 mₑ. A heavier mass is only rough, and the interpolation's noise can make it far too light.", "The remaining notes are on the crystal's structure and ground state.", "The gap of a halide in r²SCAN is typically 25 to 35% too narrow, by our tests."], "values": {"electron_mass_mₑ": 2.7, "electron_masses_by_direction_mₑ": {"in the ab plane": 3.3, "along c": 1.9}, "electron_density_of_states_mass_mₑ": 2.6, "effective_density_of_conduction_states_at_300_K_per_cm3": 1e+20, "conduction_bottom_at": "M", "distance_to_the_next_conduction_band_eV": 0.22, "hole_mass_mₑ": 4.3, "hole_masses_by_direction_mₑ": {"in the ab plane": 2.9, "along c": "over 50"}, "hole_density_of_states_mass_mₑ": 9.0, "effective_density_of_valence_states_at_300_K_per_cm3": 6.8e+20, "valence_top_at": "A", "distance_to_the_next_valence_band_eV": 0.0}, "structure": {"cell": {"a": 7.867, "c": 7.681}, "sites": [["Hf", "8k", 0.1805, 0.3174, 0.2302], ["F", "4i", 0, 0.5, 0.2986], ["F", "4j", 0.1645, 0.4615, 0], ["F", "4j", 0.2084, 0.1717, 0], ["F", "4j", 0.3182, 0.8049, 0], ["F", "8k", 0.0597, 0.7885, 0.193], ["F", "8k", 0.2967, 0.5629, 0.2873]], "relaxed_in": "r²SCAN", "starting_structure": "a calculated one from the Materials Cloud three-dimensional crystals database, as copied in the data set Massive Atomic Diversity"}, "ground_state": {"method": "r²SCAN", "program": "dft", "energy_above_hull_meV_per_atom": 0, "magnetic_order": "none"}, "notes_on_the_results": {"notes": ["The valence band comes within 0.02 eV of its top at M too.", "Holes, whose edge lies at A: 2.90 mₑ in the ab plane and 390 along c, with a harmonic mean of 4.33. Their band comes within 0.02 eV of that edge at M, where the gap counts as direct. Their density-of-states mass, with all bands and valleys, is 9.04 mₑ. Two bands meet at the edge."]}, "run_times": {"this_property": ["r²SCAN single point with band energies, 5 runs (40 atoms, 3×3×3 k-mesh): from 14 s (bands at 22 k-points) to 74 s (bands at 320 k-points) on 16 vCPUs (AMD EPYC), summing to 3.1 min.", "r²SCAN single point with band energies (40 atoms, 3×3×3 k-mesh, bands at 1 k-point): 23 s on 4 vCPUs (AMD EPYC).", "BoltzTraP2, band interpolation and Boltzmann transport (40 atoms, 10 bands, 152 irreducible k-points): 4 s on 4 vCPUs (AMD EPYC).", "Together these used 52 vCPU-minutes."]}}